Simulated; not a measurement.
{"formula": "Ca2La6CoRu", "space_group": "Fm-3m", "property": "orbital make-up of the electronic states", "method": {"name": "r²SCAN, with Löwdin's projections of the states", "program": "our DFT code", "known_error": "In our tests on 61 crystals, our DFT code and VASP agreed within 0.05 eV on a centre and 1 point on a share nine times in ten, but another choice of orbitals often changes a share by 10 to 60% of itself, and typically moves a centre by 0.1 eV, or by 0.3 for an early metal's d and 0.7 for a metal's p."}, "notes": ["Our DFT code projects the states on free atoms' orbitals, made orthogonal by Löwdin's method, and our own script averages over energy, so counts and shares are approximate.", "A shell's centre is the mean energy of the middle 80% of its filled states, over all its element's atoms, and its marks are the means around their 10% and 90% points. Its count includes its share of the bonds, so a formally empty shell has one too.", "Energies are from the Fermi level, and states are counted down to −12 eV, or −17 for La 5d. A shell may have gaps between its marks, so its centre is a mean and needn't be a level. Weight in a distant band can pull a mark far out, and the centre too.", "Densities of states are of both spins, and are converged to about 5%, except beside narrow peaks and in dips. Those at the Fermi level are averaged over about 0.1 eV, so beside a steep edge they take in its tail.", "The rest of the states lies in shells that aren't named, such as most elements' outer s, or in no orbital, as between the atoms. Most metals' empty p shells aren't projected on, so their neighbours' counts and shares take in part of that weight.", "The empty d shell of Ca is projected on for the shares, and not for the counts.", "The d shells of Ca and La are wide enough to take in part of the neighbours' states, so their weight in the filled states and at the Fermi level can be too high.", "The f shell of La is empty in the free atom, so its count is mixed in from other states, and its weight in the filled states and at the Fermi level depends much on the projection.", "The remaining notes are on the crystal's structure and ground state.", "r²SCAN puts the magnetic metals Cr, Fe and Co too low in energy beside many of their compounds, so one that has been made can seem unstable, most of all where that element is among its competing phases."], "caution": "The crystal's structure or ground state is in some doubt; see the notes after the results.", "values": {"filled_shells": {"La 5d": {"electrons_per_atom": 2.3, "centre_eV": -1.45, "lower_mark_eV": -2.8, "upper_mark_eV": -0.2}, "La 4f": {"electrons_per_atom": 0.2, "centre_eV": -1.43, "lower_mark_eV": -2.6, "upper_mark_eV": -0.2}, "Co 3d": {"electrons_per_atom": 7.9, "centre_eV": -1.96, "lower_mark_eV": -2.5, "upper_mark_eV": -1.2}, "Ru 4d": {"electrons_per_atom": 7.4, "centre_eV": -2.46, "lower_mark_eV": -2.9, "upper_mark_eV": -1.4}}, "states_at_the_fermi_level_per_eV_per_atom": 1.05, "mean_states_per_eV_per_atom_in_ranges_from_the_fermi_level": {"−1.5 to 0 eV": 0.92, "−0.3 to 0 eV": 0.9, "0 to 0.3 eV": 1.47, "0 to 1.5 eV": 1.6}, "shares_at_the_fermi_level_percent": {"La 5d": 68, "Ca 3d": 8, "La 4f": 6, "Co 3d": 3, "Ru 4d": 2, "the rest": 13}, "states_at_the_fermi_level_per_eV_per_atom_of_its_element": {"Ca 3d": 0.41, "La 5d": 1.19, "La 4f": 0.11, "Co 3d": 0.27, "Ru 4d": 0.18}}, "structure": {"cell": {"a": 11.217}, "sites": [["Ca", "8c", 0.25, 0.25, 0.25], ["La", "24e", 0.2476, 0, 0], ["Co", "4a", 0, 0, 0], ["Ru", "4b", 0.5, 0.5, 0.5]], "relaxed_in": "r²SCAN", "starting_structure": "a calculated one from the Alexandria database"}, "ground_state": {"method": "r²SCAN", "program": "our DFT code", "energy_above_hull_meV_per_atom": 66, "magnetic_order": "ferromagnetic"}, "notes_on_the_results": {"notes": ["Within 1.5 eV of the Fermi level the density of states, per eV and atom and averaged over about 0.1 eV, is highest (2.39) at the upper end of that range. Within 1.5 eV of the Fermi level it is lowest (0.58) at −0.70 eV.", "The remaining notes are on the crystal's structure and ground state.", "DFT often gives a metal weak moments that the real one lacks, so this one's may not be real."]}, "run_times": {"this_property": ["Our DFT code, r²SCAN single point with density of states, 4 runs (10 atoms, 10×10×10 k-mesh for the density of states, spin-polarised): from 45 s (6×6×6 k-mesh) to 71 s (9×9×9 k-mesh) on 16 vCPUs (AMD EPYC), summing to 3.8 min.", "Of these, the runs added for the analysis of the shells (methods run: r²SCAN) used 31 vCPU-minutes.", "Of these, the runs added for the analysis of the Fermi level (methods run: r²SCAN) used 30 vCPU-minutes.", "A calculation may also rest on runs that weren't added for it."]}}